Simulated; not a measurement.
{"formula": "K2AgPu3O12", "space_group": "R-3m", "property": "electric field gradients and quadrupole couplings", "method": {"name": "r²SCAN+U (U = 1 eV on Pu)", "program": "dft", "known_error": "In our tests on 74 crystals, none a known magnet or with a U, 83 quadrupole couplings lay typically 10% from the measured ones, but small ones can be far off, and in four salts with nearly degenerate d orbitals Fe's Mössbauer splittings were mostly 1.6 to 3 times too large."}, "notes": ["The gradients are for atoms at rest. Vzz is the tensor's principal value of largest size. A coupling is the size of eQVzz/h, for the isotope's tabulated quadrupole moment Q (Stone, IAEA, INDC(NDS)-0833, 2021). A site's number counts its element's sites in the structure's order.", "Spin–orbit coupling is left out, which can move the gradients at and beside Pu. In our tests it moved some heavy elements' by next to nothing, and Bi's in Bi₂Se₃ by over half.", "The remaining notes are on the crystal's structure and ground state.", "With spin–orbit coupling a gap in r²SCAN+U is usually too narrow, so it needn't be nearer the real one than the gap without.", "r²SCAN+U can choose the wrong magnetic order, or give one to a crystal that really has none."], "caution": "Some of these results are doubtful; see the notes after them.", "values": {"sites": {"K": {"Vzz_1e21_V_per_m2": 0.31, "asymmetry": 0.0, "Vzz_axis": "along c", "isotope": "39K", "quadrupole_coupling_size_MHz": 0.458, "highest_NQR_line_MHz": 0.229}, "Ag": {"Vzz_1e21_V_per_m2": 0.188, "asymmetry": 0.04}, "Pu": {"Vzz_1e21_V_per_m2": null}, "O1": {"Vzz_1e21_V_per_m2": -4.7, "asymmetry": 0.99, "isotope": "17O", "quadrupole_coupling_size_MHz": 2.91, "highest_NQR_line_MHz": 0.771}, "O2": {"Vzz_1e21_V_per_m2": 4.8, "asymmetry": 0.26, "isotope": "17O", "quadrupole_coupling_size_MHz": 2.97, "highest_NQR_line_MHz": 0.88}}}, "structure": {"cell": {"a": 7.892, "c": 15.991}, "sites": [["K", "6c", 0, 0, 0.3963], ["Ag", "3a", 0, 0, 0], ["Pu", "9d", 0.5, 0, 0.5], ["O", "18h", 0.1297, 0.8703, 0.1406], ["O", "18h", 0.1983, 0.8017, 0.9416]], "relaxed_in": "r²SCAN+U (U = 1 eV on Pu)", "starting_structure": "a calculated one from the Alexandria database"}, "ground_state": {"method": "r²SCAN+U", "program": "dft", "energy_above_hull_meV_per_atom": 131, "magnetic_order": "ferrimagnetic", "kind_of_order_is_decided_in_this_method": false}, "notes_on_the_results": {"notes": ["In 10²¹ V/m², Vzz comes out as +134 (asymmetry 0.18) at Pu. That isn't given as a value, since the f shell may be partly filled, and this calculation can't be relied on for which of its orbitals are filled.", "The gradients are those of the magnetic state, whose order, uneven filling of the orbitals or slight distortion can give a site a gradient or an asymmetry that the structure's symmetry forbids. Where it makes a site's atoms differ, the largest is given. Vzz runs from −4.70 to −4.54 at O1. An NQR line leaves out the hyperfine field of that order, which would split it.", "Where the asymmetry is near 1, Vzz's sign and axis say little.", "The remaining notes are on the crystal's structure and ground state.", "The crystal's relaxation moved far from the starting structure.", "The ground state's moments on plutonium are the spins alone, without the orbital moments that spin–orbit coupling brings. The real moments on plutonium, and their order, may be quite different, or they may vanish.", "The magnetic order is undecided, since the lowest states are too close to rank with confidence.", "The electrons with a U may settle in several states, and this is the lowest that a search found in this cell."]}, "run_times": {"this_property": ["r²SCAN+U single point with electric field gradients (18 atoms, 196 k-points, spin-polarised): 69 s on 16 vCPUs (Intel Xeon)."]}}